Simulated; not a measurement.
{"formula": "Cu3SbSe4", "space_group": "I-42m", "property": "the band gap in LAK, TASK, mTASK or HLE17, semilocal stand-ins for a hybrid", "method": {"name": "a meta-GGA made for gaps, starting from the crystal as relaxed in r²SCAN", "program": "VASP 6.6.1", "settings": {"functional": "TASK"}, "run_in": "TASK", "in_general": "Each meta-GGA is self-consistent on the ground state's structure and magnetic order, without spin–orbit coupling. In our tests against measured gaps, mean errors for s–p semiconductors and wide-gap insulators were: TASK +0.1 and −0.5 eV, mTASK +0.4 and +0.5, LAK −0.2 and −2.4, HLE17 −0.3 and −1.7, and r²SCAN −0.6 and −2.5. All were low for oxides with empty d shells, and TASK averaged −0.7 in oxides and fluorides. VASP gives the levels, and our own scripts find the band edges. Any check in GPAW calls Libxc through a wrapper of our own for LAK and HLE17, and makes some of its PAW files afresh."}, "structure": {"cell": {"a": 5.664, "c": 11.286}, "sites": [["Cu", "2a", 0, 0, 0], ["Cu", "4d", 0, 0.5, 0.25], ["Sb", "2b", 0, 0, 0.5], ["Se", "8i", 0.2343, 0.2343, 0.1337]], "relaxed_in": "r²SCAN", "starting_structure": "a measured one from the Crystallography Open Database"}, "values": {"band_gap_in_TASK_in_eV": 0, "excess_of_the_least_direct_gap_over_the_band_gap_in_TASK_in_eV": null}, "notes_on_the_results": {"notes": ["Band gap in TASK, by VASP, on the structure that r²SCAN gave: none, as the valence and conduction bands overlap, by at least 0.46 eV. The valence bands' top is at Γ, and the conduction bands' bottom at a point near k = (0.5, 0.5, 0.1). The bands cross or nearly do, for instance at a point near k = (0.5, 0.5, 0.1). It was run without spin, as the ground state has no moments, so a gap that needs moments, as a Mott insulator's does, would be missed. Here k is in the reciprocal axes of the conventional cell.", "Band gap in r²SCAN itself, by our DFT code in the ground state: none, as the valence and conduction bands overlap, by at least 0.48 eV. The valence bands' top is at Γ, and the conduction bands' bottom at a point near k = (0.51, 0.49, 0.13). The bands cross or nearly do, for instance at Γ."]}, "run_times": {"this_calculation": ["VASP, TASK ground state and band-edge search (8 atoms, 147 k-points): 12 min on 16 vCPUs (AMD EPYC)."]}}